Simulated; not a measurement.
{"formula": "Ca2PtZn4Ge3", "space_group": "P-4m2", "property": "Bader charges", "method": {"name": "r²SCAN, with Bader's analysis of the density", "program": "our DFT code", "known_error": "In our tests on over 100 crystals, our DFT code's and VASP's mean charges of an element differed by 0.01 e in the median, and by about 0.3 e at most, in perchlorates, where our DFT code's match a calculation with all the electrons."}, "notes": ["Sites are numbered by element in the order of the structure's list, and are given only where an element's atoms differ by 0.05 e or more.", "A Bader charge is not an oxidation state: in a salt it's usually smaller, and in an alloy it also counts how the atoms share the space.", "Our own script averages the atoms' charges, and gives any maximum of the density on a bond between two like atoms of a non-metal or metalloid to those atoms.", "Electrons between the atoms, as in an electride, count as an atom's unless the density has a maximum there.", "The values leave out spin–orbit coupling."], "structure": {"cell": {"a": 4.135, "c": 10.842}, "sites": [["Ca", "2g", 0, 0.5, 0.2443], ["Pt", "1a", 0, 0, 0], ["Zn", "1c", 0.5, 0.5, 0.5], ["Zn", "1d", 0, 0, 0.5], ["Zn", "2g", 0, 0.5, 0.8624], ["Ge", "1b", 0.5, 0.5, 0], ["Ge", "2g", 0, 0.5, 0.638]], "relaxed_in": "r²SCAN", "starting_structure": "a calculated one from the Alexandria database"}, "values": {"mean_charges_e": {"Ca": 1.42, "Pt": -1.12, "Zn": 0.13, "Ge": -0.75}, "charges_of_unlike_sites_e": {"Zn1": 0.19, "Zn2": 0.18, "Zn3": 0.08, "Ge1": -0.28, "Ge2": -0.98}, "mean_basin_volumes_Å3": {"Ca": 14.0, "Pt": 24.8, "Zn": 15.6, "Ge": 23.4}}, "ground_state": {"method": "r²SCAN", "program": "our DFT code", "energy_above_hull_meV_per_atom": 65, "magnetic_order": "none"}, "run_times": {"this_property": ["Our DFT code, r²SCAN single point with Bader charges (10 atoms, 486 k-points): 43 s on 4 vCPUs (AMD EPYC)."]}}